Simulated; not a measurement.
{"formula": "Nd2CuO4", "space_group": "I4/mmm", "property": "band gap", "method": {"name": "HSE06, without phonons or spin–orbit coupling", "program": "our DFT code", "known_error": "In our tests on nine magnetic oxides of copper, HSE06's gap was always wider than the measured one, by 1.4 eV on average."}, "notes": ["Whether the gap is direct is judged in the zone of the magnetic cell, which is twice as large as the crystal's primitive cell and folds its bands.", "Real 4f levels can lie within the gap, and absorb light below it.", "The remaining notes are on the crystal's structure and ground state.", "Nd is calculated as trivalent, with its 4f electrons held in the core, so their moment and levels are left out. Its PAW file is pslibrary's, regenerated with an added f projector that was set by agreement with VASP.", "r²SCAN can choose the wrong magnetic order, or give one to a crystal that really has none."], "caution": "The crystal's structure or ground state is in some doubt; see the notes after the results.", "values": {"band_gap_eV": 2.34, "gap_type": "indirect", "least_direct_gap_eV": 2.79, "sizes_of_the_largest_moments_within_atomic_spheres_μB": {"Cu": 0.66}}, "measured": ["Measured: ordered moment 0.4 μB (single crystal, for Cu, 78 K, neutron diffraction).", "Measured: ordered moment 0.46 μB (for Cu, 80 K, neutron powder diffraction).", "Measured: ordered moment 0.46 μB (for Cu, at a low temperature, by neutron scattering)."], "structure": {"cell": {"a": 3.949, "c": 12.267}, "sites": [["Nd", "4e", 0, 0, 0.351], ["Cu", "2a", 0, 0, 0], ["O", "4c", 0, 0.5, 0], ["O", "4d", 0, 0.5, 0.25]], "relaxed_in": "r²SCAN", "starting_structure": "a measured one from the Crystallography Open Database"}, "ground_state": {"method": "r²SCAN", "program": "our DFT code", "energy_above_hull_meV_per_atom": 0, "band_gap_eV": 0.26, "magnetic_order_without_4f_moments": "antiferromagnetic"}, "notes_on_the_results": {"notes": ["The remaining notes are on the crystal's structure and ground state.", "Learned potentials relaxed some other structures of this formula and put them higher, and DFT didn't calculate them, so one may still be lower."]}, "run_times": {"this_property": ["Our DFT code, HSE06 single point with band energies, 3 runs (14 atoms, 36 k-points, spin-polarised): from 3.6 min (bands at 8 k-points) to 6.4 min (bands at 14 k-points) on 16 vCPUs (AMD EPYC), summing to 16 min."]}}